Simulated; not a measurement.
{"title": "On GaF₃(01-12) at its fivefold site, one Ga atom takes 2 acnac in exchange for the surface's halide", "sort": "ligand exchange", "process": "A model of a step in thermal atomic layer etching. Materials and reagents are varied systematically, so this pair needn't be a known or workable etch.", "surface": "GaF₃(01-12) at its fivefold site. The reacting atom is one of the top Ga atoms, chosen for its low coordination. It starts with 5 F as neighbours, of which no F is terminal.", "notation": "Each energy is that of its equation's right side less the left, so it's negative where energy is released. What isn't in square brackets is a gas. acnac is 4-iminopent-2-en-2-olate.", "series": [{"series": "On fluorides and fluorinated surfaces, a metal atom takes 2 acnac in exchange for the surface's halide", "what_changes": "the surface", "here": "GaF₃(01-12) at its fivefold site"}, {"series": "On GaF₃(01-12) at its fivefold site, one Ga atom takes 2 of an anionic ligand in exchange for the surface's halide", "what_changes": "the ligand", "here": "acnac"}, {"series": "On GaF₃(01-12) at its fivefold site, one Ga atom takes one acnac after another", "what_changes": "their number", "here": 2}], "method": {"slab": "The slab was cut from the crystal, at r²SCAN+rVV10's lattice, as a stoichiometric and nonpolar one whose ending the learned potential PET-MAD chose. Both its sides were relaxed in r²SCAN+rVV10 before its lowest atoms were held. For this record DFT relaxed all but the 56 held atoms of the slab's 192 (Ga₄₈F₁₄₄), in a periodic cell of 14.21 by 14.21 Å at 86° (2.01 nm²) that is 30 Å high.", "dft": "Plane-wave PAW DFT in our DFT code, with a cutoff of 570 eV (around which the plane waves fade out), the Γ point alone, Gaussian smearing of 0.02 eV and a dipole correction. Each gas is one molecule in a box, at the same cutoff. Structures were converged on r²SCAN+rVV10's own forces, to 0.03 eV/Å unless a doubt says otherwise, by our optimiser, in which a learned potential only chooses the next point. Each energy is then a single point with a search for lower electronic states, magnetic ones included. The values in HSE06-D3(BJ), rev-vdW-DF2, RPBE and ωB97M-V are such single points on r²SCAN+rVV10's structures, and not those methods' own minima or saddles. RPBE has no dispersion term, so can put a state that dispersion binds, as it does a large adsorbed molecule, far too high. The values on a finer k-mesh are single points on the same structures.", "search": "Each changed surface was searched with the potential PET-MAD-S 1.6, learned from r²SCAN without spin, with D3(BJ) added, in 144 to 480 relaxations from random starts, short hot dynamics, ligands placed anew and hops of anions. Only forms in which every ligand is whole and bonded to the reacting atom, and no other metal atom has moved by over 1.6 Å, were counted. Those counts include a deeper search, from new starts and with more moves of anions, for the surface with 2 acnac on its Ga atom and 2 F fewer and the surface without its Ga atom and 3 F. The vacancy was also searched without the limit on moves. More starts were then made from these states' forms and their relatives' (with other ligands, or more or fewer, on this slab or a like one), and most were first relaxed and ranked with a second learned potential. Such a start led DFT to the given form of [the surface with 1 acnac on its Ga atom and 1 F fewer], [the surface with 2 acnac on its Ga atom and 2 F fewer] and [the surface without its Ga atom and 3 F, with its other metal atoms free to change sites]. This record's counts and times leave out that ranking, and the starts that weren't kept. Molecules' shapes and spins were searched with the learned potential OrbMol-v2. DFT relaxed the lowest one or few of each, and its own lowest is given. A lower form may exist.", "crystal": "The bulk crystal is GaF₃ in the space group R-3c, relaxed in r²SCAN+rVV10, with a 5×5×5 mesh of k-points."}, "known_errors": ["This sort missed our check against the temperatures at which chlorosilanes and TiCl₄ begin to etch fluoride powders, which tests only an order. Over 17 cases, the energy of an atom's whole removal from one flat face in r²SCAN+rVV10 put 28 of 38 like pairs (74%) in the measured order, where the mark was 75% and chance gives 50%. Those cases rest on seven slabs, and no other ligand or sort of surface was tested.", "A search with twice the effort and another seed led DFT to a form of one of the changed surfaces over 0.1 eV lower in 11 of 46 repeated cases (by up to 1.33 eV). Those repeats were made without any deeper search. On halides, slabs with 1.5 to 2.1 times the atoms changed 12 cases' energies by 0.076 eV on average (2.1% of their mean size), and by at most 0.22. VASP, on the same structures and where it found the same total moments, changed 26 cases' energies by 0.035 eV on average (1.3% of their mean size), and by at most 0.18. A finer k-mesh changed 24 cases' energies by 0.007 eV on average (0.2% of their mean size), and by at most 0.08.", "With two or more ligands on the atom, one search alone can miss a far lower form. ", "Molecules and crystals passed our check of the changes between like cases, against measured or tabulated enthalpies, which include the vibrations that these energies lack. r²SCAN+rVV10's mean errors, with their shares of the enthalpies' mean size, were 0.17 eV (5%) for 19 sublimations of halides, 0.10 eV (9%) for 13 gaseous dimers and adducts, 0.31 eV (33%) for 9 gas reactions that each exchange two to four F for Cl (half of it from InF₃ alone) and 0.33 eV (35%) for 4 reactions that form gaseous acetylacetonates. In the first two groups its values mostly lie above the enthalpies. On r²SCAN+rVV10's structures the four shares were 4, 8, 50 and 52% in HSE06-D3(BJ); 11, 10, 39 and 46% in rev-vdW-DF2; 43, 42, 41 and 53% in RPBE; 4, 5, 35 and 24% in ωB97M-V.", "Energies are electronic ones, extrapolated to no smearing, with no zero-point, thermal or entropy terms and no spin–orbit coupling. They hold for this slab and coverage, and the slab's size wasn't varied for this case.", "These are differences between minima. No barrier was calculated, nor any decomposition of the ligands, and each gas is the one written molecule, though some would condense or form larger ones."], "values": [{"quantity": "energy to take up the last ligand from its acid", "definition": "[the surface with 1 acnac on its Ga atom and 1 F fewer] + Hacnac → [the surface with 2 acnac on its Ga atom and 2 F fewer] + HF", "eV": {"r²SCAN+rVV10": 0.02, "HSE06-D3(BJ)": 0.14, "rev-vdW-DF2": 0.16, "ωB97M-V": -0.11, "r²SCAN+rVV10 on a finer k-mesh": 0.02}}, {"quantity": "energy for the atom to leave with its ligands", "definition": "[the surface with 2 acnac on its Ga atom and 2 F fewer] → [the surface without its Ga atom and 3 F] + GaF(acnac)₂", "eV": {"r²SCAN+rVV10": 4.94, "HSE06-D3(BJ)": 4.21, "rev-vdW-DF2": 3.82, "RPBE": 0.33, "ωB97M-V": 4.91, "r²SCAN+rVV10 on a finer k-mesh": 4.94}, "agreement": "The 4 methods with dispersion agree on the sign, and span 1.12 eV, or 23% of r²SCAN+rVV10's value. RPBE, without dispersion, has the same sign as r²SCAN+rVV10."}, {"quantity": "energy for the atom to leave as its plain halide", "definition": "[the starting surface] → [the surface without its Ga atom and 3 F] + GaF₃", "eV": {"r²SCAN+rVV10": 4.76, "HSE06-D3(BJ)": 4.23, "rev-vdW-DF2": 3.73, "RPBE": 2.28, "ωB97M-V": 4.55, "r²SCAN+rVV10 on a finer k-mesh": 4.76}, "agreement": "The 4 methods with dispersion agree on the sign, and span 1.03 eV, or 22% of r²SCAN+rVV10's value. RPBE, without dispersion, has the same sign as r²SCAN+rVV10."}, {"quantity": "energy of the whole removal from this site", "definition": "[the starting surface] + 2 Hacnac → [the surface without its Ga atom and 3 F] + GaF(acnac)₂ + 2 HF", "eV": {"r²SCAN+rVV10": 3.54, "HSE06-D3(BJ)": 3.05, "rev-vdW-DF2": 2.77, "RPBE": 1.77, "ωB97M-V": 3.33, "r²SCAN+rVV10 on a finer k-mesh": 3.54}, "agreement": "The 4 methods with dispersion agree on the sign, and span 0.77 eV, or 22% of r²SCAN+rVV10's value. RPBE, without dispersion, has the same sign as r²SCAN+rVV10."}, {"quantity": "energy of the vacancy's healing", "definition": "[the surface without its Ga atom and 3 F] → [the surface without its Ga atom and 3 F, with its other metal atoms free to change sites]", "eV": {"r²SCAN+rVV10": -1.06, "HSE06-D3(BJ)": -1.05, "rev-vdW-DF2": -1.06, "RPBE": -1.36, "ωB97M-V": -1.1, "r²SCAN+rVV10 on a finer k-mesh": -1.06}, "agreement": "The 4 methods with dispersion agree on the sign, and span 0.05 eV, or 5% of r²SCAN+rVV10's value. RPBE, without dispersion, has the same sign as r²SCAN+rVV10."}, {"quantity": "energy of the whole removal from the bulk crystal", "definition": "[one Ga atom's share of the bulk crystal] + 2 Hacnac → GaF(acnac)₂ + 2 HF", "eV": {"r²SCAN+rVV10": 1.71, "HSE06-D3(BJ)": 1.35, "rev-vdW-DF2": 1.25, "RPBE": 0.63, "ωB97M-V": 1.53}, "agreement": "The 4 methods with dispersion agree on the sign, and span 0.46 eV, or 27% of r²SCAN+rVV10's value. RPBE, without dispersion, has the same sign as r²SCAN+rVV10."}], "notes": ["With 1 acnac, 1 of the surface's own F has gone to a new site, and that state's energy includes this, on which the methods can differ much.", "In the search for the surface with 2 acnac on its Ga atom and 2 F fewer, the learned potential met a form 1.23 eV below the given one, in which a ligand was no longer bonded to the reacting atom, and which DFT didn't calculate. That form was passed over, so the state may be metastable.", "The energies of leaving and removal are to the vacancy at the atom's own site. Adding the energy of healing gives them once its neighbours have moved."], "states": {"about": "All of these are r²SCAN+rVV10's, unless a key names another method. An atom's number is its place in the cell, and a bonded neighbour is any atom within about 1.3 times the sum of the covalent radii. A slab's gap and edges are those of the whole thin slab at its k-points, surface states and underside included, so they aren't the material's own. Where a molecule has no bound empty level, its LUMO is a state of its box. The dipole is the whole cell's, and is positive where its positive end is on top. Numbers differ from state to state. Positions are those of the reacting atom, its ligands and their bonded neighbours, or of the atoms around a vacancy, with the vacuum along +z.", "each": [{"state": "the starting surface", "formula": "Ga₄₈F₁₄₄", "bonded_neighbours_Å": {"Ga44": "F173 1.83, F96 1.84, F172 1.84, F171 1.85, F175 1.85"}, "bonds_that_tie_it_to_the_surface_Å": {"Ga44": [1.83, 1.84, 1.84, 1.85, 1.85]}, "bader_charges_e": {"Ga44": 2.23}, "gap_eV": {"r²SCAN+rVV10": 4.49, "HSE06-D3(BJ)": 6.03}, "band_edges_from_the_vacuum_eV": {"r²SCAN+rVV10": {"highest_filled": -10.25, "lowest_empty": -5.76}, "HSE06-D3(BJ)": {"highest_filled": -11.43, "lowest_empty": -5.4}}, "dipole_e_Å": 0.0, "positions_Å": "Ga44 1.17 7.77 14.68; F96 -0.48 7.32 15.37; F171 2.97 8.10 14.45; F172 1.01 9.45 15.44; F173 0.60 8.18 12.99; F175 1.55 5.98 14.48"}, {"state": "the surface with 1 acnac on its Ga atom and 1 F fewer", "formula": "Ga₄₈C₅H₈NOF₁₄₃", "other_starts_relaxed_by_dft_lie_higher_by_eV": [0.1, 0.15, 0.15, 0.22], "bonded_neighbours_Å": {"Ga44": "F172 1.83, F174 1.84, F96 1.86, F171 1.87, O192 1.93"}, "bonds_that_tie_it_to_the_surface_Å": {"Ga44": [1.83, 1.84, 1.86, 1.87]}, "ligands'_bonds_to_metal_atoms_Å": ["acnac: O192–Ga44 1.93, O192–Ga48 2.07, N198–Ga48 1.90"], "rise_from_its_starting_place_Å": 0.0, "bader_charges_e": {"Ga44": 2.17, "O192": -1.23, "N198": -1.38, "sum over the ligands": -0.38}, "gap_eV": {"r²SCAN+rVV10": 3.03, "HSE06-D3(BJ)": 3.92}, "dipole_e_Å": 1.4}, {"state": "the surface with 2 acnac on its Ga atom and 2 F fewer", "formula": "Ga₄₈C₁₀H₁₆N₂O₂F₁₄₂", "other_starts_relaxed_by_dft_lie_higher_by_eV": [0.4, 0.56, 0.58, 1.25, 1.25, 1.29, 1.61], "bonded_neighbours_Å": {"Ga44": "F174 1.89, F171 1.93, F172 1.97, F170 1.99, N212 1.96, O191 2.06"}, "bonds_that_tie_it_to_the_surface_Å": {"Ga44": [1.89, 1.93, 1.97, 1.99]}, "ligands'_bonds_to_metal_atoms_Å": ["acnac: O191–Ga15 2.01, O191–Ga44 2.06, N197–Ga16 1.93", "acnac: O206–Ga45 1.84, N212–Ga44 1.96"], "rise_from_its_starting_place_Å": 0.41, "bader_charges_e": {"Ga44": 2.13, "O191": -1.24, "N197": -1.33, "O206": -1.26, "N212": -1.31, "sum over the ligands": -0.97}, "gap_eV": {"r²SCAN+rVV10": 2.47, "HSE06-D3(BJ)": 3.33}, "band_edges_from_the_vacuum_eV": {"r²SCAN+rVV10": {"highest_filled": -6.31, "lowest_empty": -3.84}, "HSE06-D3(BJ)": {"highest_filled": -6.77, "lowest_empty": -3.45}}, "dipole_e_Å": 2.15, "positions_Å": "Ga15 -2.48 7.83 15.01; Ga16 -2.52 4.28 14.90; Ga44 1.18 7.58 15.09; Ga45 1.02 4.18 14.91; F170 2.99 8.10 14.46; F171 0.93 9.48 15.31; F172 0.63 7.97 13.24; F174 1.59 5.89 14.34; O191 -0.73 7.23 15.77; C192 -0.93 7.22 17.13; C193 -0.70 8.53 17.84; C194 -1.38 6.18 17.89; C195 -1.75 4.79 17.78; C196 -1.81 4.12 19.13; N197 -2.03 4.05 16.75; H198 -0.16 9.24 17.22; H199 -1.68 8.96 18.06; H200 -0.17 8.39 18.77; H201 -1.44 6.49 18.92; H202 -2.59 4.60 19.73; H203 -2.03 3.06 19.05; H204 -0.87 4.26 19.66; H205 -2.27 3.09 17.02; O206 0.89 4.91 16.59; C207 1.55 4.64 17.68; C208 1.61 3.22 18.14; C209 2.15 5.65 18.39; C210 2.34 7.00 18.00; C211 3.08 7.82 19.01; N212 1.98 7.61 16.89; H213 1.96 3.15 19.17; H214 0.62 2.75 18.05; H215 2.30 2.65 17.51; H216 2.60 5.38 19.33; H217 2.65 7.68 20.00; H218 4.12 7.48 19.05; H219 3.09 8.88 18.76; H220 2.35 8.55 16.92"}, {"state": "Hacnac", "formula": "C₅H₉NO", "bonded_neighbours_Å": {"H1": "N8 1.02"}, "bader_charges_e": {"H1": 0.51, "O2": -1.21, "N8": -1.28}}, {"state": "HF", "formula": "HF", "bonded_neighbours_Å": {"H1": "F2 0.92"}, "bader_charges_e": {"H1": 0.72, "F2": -0.72}}, {"state": "the surface without its Ga atom and 3 F", "formula": "Ga₄₇F₁₄₁", "other_starts_relaxed_by_dft_lie_higher_by_eV": [0.08, 0.1, 0.12, 0.19], "bonded_neighbours_Å": {"F170": "Ga40 1.77", "F172": "Ga44 1.72", "F95": "Ga15 1.73", "Ga47": "F180 1.72, F158 1.84, F173 1.89, F166 1.92, F76 1.93", "Ga44": "F172 1.72, F168 1.85, F169 1.89, F98 1.91, F171 1.92", "Ga45": "F179 1.72, F140 1.83, F127 1.86, F148 1.94, F167 1.97", "Ga31": "F174 1.86, F138 1.87, F141 1.90, F139 1.91, F137 1.92, F140 1.94"}, "gap_eV": {"r²SCAN+rVV10": 4.33, "HSE06-D3(BJ)": 5.87}, "dipole_e_Å": 0.64, "positions_Å": "Ga31 8.52 7.81 14.83; Ga44 1.09 4.17 14.93; Ga45 5.00 7.67 15.12; Ga47 1.45 11.27 14.92; F95 12.64 7.85 16.36; F170 0.66 8.26 12.97; F172 1.39 5.84 15.25"}, {"state": "GaF(acnac)₂", "formula": "GaC₁₀H₁₆N₂O₂F", "bonded_neighbours_Å": {"Ga1": "F2 1.77, N9 1.92, N24 1.92, O18 2.00, O3 2.00"}, "bader_charges_e": {"Ga1": 1.99, "F2": -0.77, "O3": -1.25, "N9": -1.32, "O18": -1.25, "N24": -1.32}, "homo_lumo_gap_eV": {"r²SCAN+rVV10": 3.53, "HSE06-D3(BJ)": 4.32}, "positions_Å": "Ga1 11.23 10.63 9.21; F2 11.53 11.39 10.79; O3 11.36 8.74 9.87; C4 12.39 7.99 9.83; C5 12.31 6.73 10.64; C6 13.53 8.25 9.07; C7 13.70 9.37 8.25; C8 14.95 9.50 7.43; N9 12.80 10.34 8.15; H10 12.18 7.00 11.69; H11 11.42 6.17 10.35; H12 13.19 6.10 10.53; H13 14.34 7.53 9.10; H14 14.70 9.49 6.37; H15 15.45 10.44 7.64; H16 15.65 8.68 7.63; H17 13.07 11.09 7.52; O18 11.04 12.34 8.20; C19 9.95 12.93 7.90; C20 10.09 14.34 7.39; C21 8.68 12.36 8.01; C22 8.44 11.05 8.44; C23 7.02 10.54 8.47; N24 9.39 10.23 8.85; H25 10.75 14.34 6.53; H26 9.13 14.78 7.11; H27 10.56 14.95 8.16; H28 7.83 12.95 7.71; H29 6.34 11.22 7.97; H30 6.96 9.56 7.99; H31 6.69 10.43 9.51; H32 9.06 9.32 9.14"}, {"state": "GaF₃", "formula": "GaF₃", "bonded_neighbours_Å": {"Ga1": "F4 1.72, F2 1.72, F3 1.72"}, "bader_charges_e": {"Ga1": 2.07, "F4": -0.69}}, {"state": "the surface without its Ga atom and 3 F, with its other metal atoms free to change sites", "formula": "Ga₄₇F₁₄₁", "other_starts_relaxed_by_dft_lie_higher_by_eV": [0.74, 0.94, 0.95, 1.15, 1.26], "bonded_neighbours_Å": {"F172": "Ga45 1.95, Ga44 1.96", "Ga45": "F95 1.85, F170 1.86, F169 1.90, F172 1.95, F97 1.98, F96 1.99", "F169": "Ga45 1.90, Ga47 1.97", "F170": "Ga45 1.86, Ga40 1.89", "F95": "Ga45 1.85, Ga15 1.92", "Ga15": "F174 1.71, F179 1.89, F99 1.90, F177 1.91, F95 1.92", "Ga31": "F139 1.72, F138 1.84, F137 1.90, F166 1.91, F127 2.01", "Ga16": "F102 1.85, F101 1.87, F100 1.89, F177 1.90, F99 1.91, F98 1.93"}, "gap_eV": {"r²SCAN+rVV10": 4.44, "HSE06-D3(BJ)": 5.98}, "dipole_e_Å": 0.3}]}, "run_times": ["r²SCAN+rVV10 relaxation in our DFT code, with the learned potential PET-MAD choosing the steps, 25 runs (188 to 220 atoms): 59 to 785 s each on 16 vCPUs (AMD EPYC, AMD EPYC 9755, Intel Xeon).", "r²SCAN+rVV10 single point in our DFT code, with a search for lower electronic states, 25 runs (188 to 220 atoms): 98 to 902 s each on 16 vCPUs (AMD EPYC, AMD EPYC 9755, Intel Xeon, Intel Xeon 6975P-C).", "search for low forms with the learned potential PET-MAD and D3(BJ), 7 runs (188 to 220 atoms): 2,286 to 9,700 s each on 16 vCPUs (AMD EPYC, Intel Xeon).", "search for low forms with the learned potential PET-MAD and D3(BJ) (192 atoms): 2,441 s on 32 vCPUs (Intel Xeon).", "rev-vdW-DF2 single point in our DFT code, with a search for lower electronic states, 5 runs (188 to 220 atoms): 71 to 286 s each on 16 vCPUs (AMD EPYC, AMD EPYC 9755).", "RPBE single point in our DFT code, with a search for lower electronic states, 5 runs (188 to 220 atoms): 50 to 244 s each on 16 vCPUs (AMD EPYC, AMD EPYC 9755).", "HSE06-D3(BJ) single point in our DFT code, with a search for lower electronic states, 2 runs (188 to 192 atoms): 20 to 21 s each on one H200.", "ωB97M-V single point in our DFT code, with a search for lower electronic states (192 atoms): 58 s on one H200.", "r²SCAN+rVV10 single point in our DFT code, with a search for lower electronic states, 5 runs (188 to 220 atoms): 189 to 881 s each on 32 vCPUs (AMD EPYC, AMD EPYC 9755, Intel Xeon).", "HSE06-D3(BJ) single point in our DFT code, with a search for lower electronic states, 3 runs (188 to 220 atoms): 21 to 26 s each on one H100.", "ωB97M-V single point in our DFT code, with a search for lower electronic states, 4 runs (188 to 220 atoms): 59 to 79 s each on one H100.", "search for a molecule's low forms with the learned potential OrbMol-v2, 4 runs (2 to 32 atoms): 16 to 345 s each on 8 vCPUs (AMD EPYC, Intel Xeon).", "r²SCAN+rVV10 relaxation of a molecule in our DFT code, with the learned potential OrbMol-v2 choosing the steps, 4 runs (2 to 32 atoms): 12 to 100 s each on 16 vCPUs (AMD EPYC).", "r²SCAN+rVV10 single point of a molecule in our DFT code, with a search for lower electronic states, 6 runs (2 to 16 atoms): 27 to 94 s each on 8 vCPUs (AMD EPYC).", "rev-vdW-DF2 single point of a molecule in our DFT code, with a search for lower electronic states, 3 runs (2 to 16 atoms): 18 to 33 s each on 8 vCPUs (AMD EPYC).", "RPBE single point of a molecule in our DFT code, with a search for lower electronic states, 3 runs (2 to 16 atoms): 9 to 18 s each on 8 vCPUs (AMD EPYC).", "HSE06-D3(BJ) single point of a molecule in our DFT code, with a search for lower electronic states (16 atoms): 19 s on one H200.", "ωB97M-V single point of a molecule in our DFT code, with a search for lower electronic states (16 atoms): 20 s on one H200.", "HSE06-D3(BJ) single point of a molecule in our DFT code, with a search for lower electronic states, 2 runs (2 to 4 atoms): 19 to 23 s each on 8 vCPUs (AMD EPYC).", "ωB97M-V single point of a molecule in our DFT code, with a search for lower electronic states, 2 runs (2 to 4 atoms): 61 to 66 s each on 8 vCPUs (AMD EPYC).", "r²SCAN+rVV10 single point of a molecule in our DFT code, with a search for lower electronic states, 2 runs (32 atoms): 90 to 174 s each on 16 vCPUs (AMD EPYC, Intel Xeon).", "rev-vdW-DF2 single point of a molecule in our DFT code, with a search for lower electronic states (32 atoms): 60 s on 16 vCPUs (Intel Xeon).", "RPBE single point of a molecule in our DFT code, with a search for lower electronic states (32 atoms): 63 s on 16 vCPUs (Intel Xeon).", "HSE06-D3(BJ) single point of a molecule in our DFT code, with a search for lower electronic states (32 atoms): 14 s on one H100.", "ωB97M-V single point of a molecule in our DFT code, with a search for lower electronic states (32 atoms): 32 s on one H100.", "r²SCAN+rVV10 single point of the bulk crystal in our DFT code, with a search for lower electronic states (8 atoms): 5 s on 16 vCPUs (AMD EPYC).", "rev-vdW-DF2 single point of the bulk crystal in our DFT code, with a search for lower electronic states (8 atoms): 5 s on 16 vCPUs (AMD EPYC).", "RPBE single point of the bulk crystal in our DFT code, with a search for lower electronic states (8 atoms): 4 s on 16 vCPUs (AMD EPYC).", "HSE06-D3(BJ) single point of the bulk crystal in our DFT code, with a search for lower electronic states (8 atoms): 56 s on 16 vCPUs (AMD EPYC).", "ωB97M-V single point of the bulk crystal in our DFT code, with a search for lower electronic states (8 atoms): 18 s on one H200."]}